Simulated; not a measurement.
{"formula": "Y4CS", "space_group": "P2/m", "property": "electric field gradients and quadrupole couplings", "method": {"name": "r²SCAN", "program": "dft", "known_error": "In our tests on 74 crystals, none a known magnet or with a U, 83 quadrupole couplings lay typically 10% from the measured ones, but small ones can be far off, and in four salts with nearly degenerate d orbitals Fe's Mössbauer splittings were mostly 1.6 to 3 times too large."}, "notes": ["The gradients are for atoms at rest. Vzz is the tensor's principal value of largest size. A coupling is the size of eQVzz/h, for the isotope's tabulated quadrupole moment Q (Stone, IAEA, INDC(NDS)-0833, 2021). A site's number counts its element's sites in the structure's order.", "The gradients are those of the magnetic state, whose order, uneven filling of the orbitals or slight distortion can give a site a gradient or an asymmetry that the structure's symmetry forbids. Where it makes a site's atoms differ, the largest is given. An NQR line leaves out the hyperfine field of that order, which would split it."], "caution": "Some of these results are doubtful; see the notes after them.", "values": {"sites": {"Y1": {"Vzz_1e21_V_per_m2": -3.61, "asymmetry": 0.27}, "Y2": {"Vzz_1e21_V_per_m2": 4.19, "asymmetry": 0.21}, "C": {"Vzz_1e21_V_per_m2": 0.3, "asymmetry": 0.31}, "S": {"Vzz_1e21_V_per_m2": 0.98, "asymmetry": 0.6, "Vzz_axis": "at 53° to its shortest bond (to Y)", "isotope": "33S", "quadrupole_coupling_size_MHz": 1.64, "highest_NQR_line_MHz": 0.87}}}, "structure": {"cell": {"a": 6.391, "b": 3.728, "c": 6.555, "beta": 107.61}, "sites": [["Y", "2m", 0.2398, 0, 0.7692], ["Y", "2n", 0.232, 0.5, 0.2107], ["C", "1a", 0, 0, 0], ["S", "1f", 0, 0.5, 0.5]], "relaxed_in": "r²SCAN", "starting_structure": "a calculated one from the Alexandria database"}, "ground_state": {"method": "r²SCAN", "program": "dft", "energy_above_hull_meV_per_atom": 58, "magnetic_order": "antiferromagnetic"}, "notes_on_the_results": {"notes": ["By Löwdin's projections, S's p orbital along the axis of Vzz holds 1.55 electrons, and the two across it 1.56 each on average. These counts move charge from anions to cations, so they compare only between sites with like neighbours, and to about 0.03 electron. In our tests an imbalance of under 0.2 electron followed the gradient poorly.", "At Y1, Y2 and C, a coarser mesh of k-points may change the gradient by up to a quarter, or by 0.04 × 10²¹ V/m² where it is small.", "The remaining notes are on the crystal's structure and ground state.", "Only some starts reach its moments, and DFT often gives such a metal moments that the real one lacks, so this one's may not be real."]}, "run_times": {"this_property": ["r²SCAN single point with electric field gradients, 2 runs (12 atoms, spin-polarised): 34 s (300 k-points) and 52 s (630 k-points) on 16 vCPUs (AMD EPYC).", "r²SCAN single point (12 atoms, 308 k-points, spin-polarised): 46 s on 16 vCPUs (AMD EPYC).", "Together these used 35 vCPU-minutes."]}}